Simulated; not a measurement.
{"formula": "Zr4NbAu3", "space_group": "P4/mmm", "property": "optical response and colour of a metal", "method": {"name": "r²SCAN", "program": "dft", "known_error": "In our tests on 21 metals, its reflectance near 633 nm missed the measured one by 4 percentage points in the median, but by 19 to 28 in copper, TiN and AuAl₂, and in an earlier test by 38 in VN."}, "notes": ["The spectrum is that of independent particles, without local fields or spin–orbit coupling. The free electrons' damping isn't calculated, but taken as 0.1 eV. The transitions between bands are smeared by 0.1 eV, and their lifetimes, which would smooth peaks and dips, are left out.", "A reflectance is a flat surface's at normal incidence, and the colour is that of its mirror reflection in daylight. They and ε are means over polarisations. The film is free-standing and has that mean ε, and the sunlight is AM1.5G. The sphere is far smaller than the wavelength, and a value for a range is a mean over photon energy.", "r²SCAN puts the filled d bands of Au too high, so any transitions from them begin too low, in a true metal by some tenths of an eV. These are the figures of the magnetic order that is given, and can change much with that order. The plasma energy and colour can be far off if the moments are false.", "The lowest plasmon is taken as the first energy at which ε₁ rises through zero with an ε₂ under 2, or under 5 if that zero is sharp. The strongest peak of energy loss can lie far higher. Over 8 eV ε₁ often grazes zero, so the plasmon can be many eV wide, and another zero could have counted. Its energy hasn't been tested against measurement.", "The remaining notes are on the crystal's structure and ground state.", "r²SCAN can give a metal moments that are too large, or that the real one lacks, and can choose the wrong order."], "caution": "The crystal's structure or ground state is in some doubt; see the notes after the results.", "structure": {"cell": {"a": 3.364, "c": 14.156}, "sites": [["Zr", "2g", 0, 0, 0.1209], ["Zr", "2g", 0, 0, 0.3735], ["Nb", "1c", 0.5, 0.5, 0], ["Au", "1d", 0.5, 0.5, 0.5], ["Au", "2h", 0.5, 0.5, 0.2433]], "relaxed_in": "r²SCAN", "starting_structure": "a calculated one from the Alexandria database"}, "values": {"unscreened_plasma_energy_of_free_electrons_eV": 3.66, "least_unscreened_plasma_energy_over_polarisations_eV": 2.69, "polarisation_of_plasmon_and_onset": "across c", "lowest_plasmon_eV": 13.6, "interband_onset_eV": null, "reflectance_percent": {"450 nm": 42, "550 nm": 53, "633 nm": 59, "650 nm": 60}, "permittivity_at_633_nm": {"ε1": -6.3, "ε2": 15}, "interband_ε2": {"0.5 eV": 121, "0.75 eV": 74, "1 eV": 42, "1.25 eV": 28, "1.5 eV": 22, "2 eV": 15, "3 eV": 11, "5 eV": 9.5}, "plasmonic_quality_−ε1/ε2_at_633_nm": 0.41, "colour_CIELAB": {"L*": 78, "a*": 1, "b*": 10, "C*": 11}, "sunlight_absorbed_by_an_opaque_piece_percent": 38, "daylight_through_a_10_nm_film_percent": 32, "width_of_hyperbolic_range_eV": 0.0, "absorption_of_a_small_sphere_in_water_um2_per_um3": {"400 to 700 nm": 20, "700 to 1350 nm": 4.9}, "mean_interband_ε2_from_800_to_2500_nm": 52}, "ground_state": {"method": "r²SCAN", "program": "dft", "energy_above_hull_meV_per_atom": 77, "magnetic_order": "antiferromagnetic", "kind_of_order_is_decided_in_this_method": false}, "notes_on_the_results": {"notes": ["The free electrons' plasma energy is 3.66 eV (4.1 across c and 2.7 along c). The plasmon is given for light polarised across c, where the crystal conducts best. That polarisation's ε₁ first rises through zero at 2.78 eV, but with an ε₂ of 10 that is too damped to count as a plasmon. The lowest zero that is sharp, or has little loss, is the plasmon at 13.60 eV.", "For light polarised across c, the ε₂ of the transitions between bands is already over 1 at 0.3 eV, the lowest energy that is looked at, so no onset is given. A clear window, in which it stays under 1 just above the plasmon, is looked for only where the plasmon lies under 5 eV.", "At 633 nm, by axis, ε is −8.4 + 16i across c and −2.1 + 14i along c. Depending on the polarisation, it reflects 63% across c and 51% along c, a contrast of 11 points by the unrounded values.", "The absorption of a small sphere of it in water has no strong, clear peak between 0.5 and 5 eV, but rises to 50 μm² per μm³ by 5 eV. The sphere's plasmon needs ε₁ near −3.5 and a small ε₂.", "From 4.77 eV to 5.40 eV, ε₁ is negative for one polarisation and positive for another, and that is the widest of several such stretches. But to count as hyperbolic it has to be larger in size than ε₂ in both, and no such range is 0.05 eV wide. Within that stretch it comes nearest at 5.20 eV, where ε is 0.93 + 9.6i across c and −2.0 + 8.5i along c.", "The remaining notes are on the crystal's structure and ground state.", "The magnetic order is undecided, since the lowest states are too close to rank with confidence."]}, "run_times": {"this_property": ["r²SCAN single point with independent-particle optics (8 atoms, 576 k-points, 288-point k-mesh for the optics, 133 bands, k·p interpolation between the k-points, spin-polarised): 3.2 min on 4 vCPUs (Intel Xeon)."]}}